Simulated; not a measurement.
{"formula": "Na3RhF7", "space_group": "Cm", "property": "relaxed structure and formation energy", "method": {"name": "r²SCAN", "program": "dft", "known_error": "On oxides and halides in our tests, it missed measured formation enthalpies by 0.07 eV per atom and volumes by 1% on average. Its competing phases and elements may have used any of our builds. Put on one zero, their energies agreed within 0.13 meV per atom in nine of ten, but about one magnetic run in fifty ended in another state."}, "notes": ["A learned potential took the relaxation's first steps, and DFT finished it. No distortion of lower symmetry was looked for, except any that an order of spins or orbitals brings, so the crystal may be unstable against one.", "The hull is built from a list of measured and predicted phases of these elements, in the same method. Most of those were relaxed by a learned potential and then loosely by DFT, which in a few left the potential's cell as it was.", "In our tests the cohesive energies of 22 transition metals missed by 0.4 eV per atom on average, and a compound carries its elements' errors in proportion.", "A label such as Na1 counts that element's sites, in the structure's order.", "The formation energy is relative to bcc Na, fcc Rh and F₂ molecules.", "Our list of phases has no other structure of this formula, so none was compared.", "The calculation leaves out spin–orbit coupling, which is strong on Rh, and can change or remove the moments, and with them the order and any gap.", "r²SCAN can choose the wrong magnetic order, or give one to a crystal that really has none."], "caution": "Some of these results are doubtful; see the notes after them.", "structure": {"cell": {"a": 7.701, "b": 7.508, "c": 5.856, "beta": 119.06}, "sites": [["Na", "2a", 0, 0, 0], ["Na", "4b", 0.0062, 0.2703, 0.5447], ["Rh", "2a", 0.5017, 0, 0.042], ["F", "2a", 0.3464, 0, 0.2273], ["F", "2a", 0.6624, 0, 0.8647], ["F", "2a", 0.992, 0, 0.6313], ["F", "4b", 0.149, 0.3112, 0.273], ["F", "4b", 0.3524, 0.1838, 0.804]], "relaxed_in": "r²SCAN", "before_relaxation": {"source": "a calculated one from the Alexandria database", "space_group": "Cm", "cell": {"a": 7.797, "b": 7.672, "c": 5.954, "beta": 117.8}, "sites": [["Na", "2a", 0, 0, 0], ["Na", "4b", 0.0056, 0.2694, 0.5477], ["Rh", "2a", 0.5029, 0, 0.0479], ["F", "2a", 0.346, 0, 0.2324], ["F", "2a", 0.6626, 0, 0.868], ["F", "2a", 0.9913, 0, 0.6307], ["F", "4b", 0.1494, 0.3109, 0.2759], ["F", "4b", 0.3543, 0.1846, 0.8145]]}}, "values": {"formation_energy_eV_per_atom": -2.427, "energy_above_hull_meV_per_atom": 56, "cohesive_energy_eV_per_atom": 3.77, "band_gap_eV": 0.57, "gap_is_direct": true, "least_direct_gap_eV": 0.57, "density_g_per_cm3": 3.42, "volume_Å3_per_atom": 13.45, "magnetic_order": "ferromagnetic", "kind_of_order_is_decided_in_this_method": false, "net_moment_μB_per_formula_unit": 1.0, "dimensions_of_bonding": 3, "is_polar": true, "nearest_neighbours_Å": {"Rh–F": 1.9, "Na–F": 2.11}, "neighbours": {"Na1": "7 F (3 at 2.13 to 2.33 and 4 at 2.64 to 2.75 Å)", "Na2": "7 F at 2.11 to 2.49 Å", "Rh": "6 F at 1.90 to 1.97 Å [RhF₆ octahedron, angles 85 to 96°]", "F1, F2 and F5": "1 Rh at 1.90 to 1.97 Å and 3 Na at 2.32 to 2.64 Å", "F3": "3 Na (2 at 2.11 and 1 at 2.13 Å)", "F4": "1 Rh at 1.91 Å and 3 Na (1 at 2.35, 1 at 2.49 and 1 at 2.75 Å)"}, "shortest_distances_of_other_pairs_Å": {"Na–Na": 3.37, "Na–Rh": 3.4}, "lowest_mixture_of_other_formulas": [{"formula": "Na2RhF6", "space_group": "P4_2/mnm", "share_of_atoms": 0.818, "formation_energy_eV_per_atom": -2.378, "structure_is_by_analogy": true}, {"formula": "NaF", "space_group": "Fm-3m", "share_of_atoms": 0.182, "formation_energy_eV_per_atom": -2.951, "structure_is_from": "the Materials Project"}], "energy_above_that_mixture_meV_per_atom": 56}, "notes_on_the_results": {"notes": ["The lowest orders that were compared lie within 1 meV per magnetic atom of each other, so in this method the crystal would order only below about 10 K, if at all, unless other pairs of spins couple more strongly.", "Through its 7 F, each Na shares edges with 6 Na and 2 Rh, and corners with 2 Na and 2 Rh. Through its 6 F, Rh shares edges with 6 Na, and corners with 6 Na.", "The magnetic order is undecided, since the lowest states are too close to rank with confidence.", "The gap depends on the order: in r²SCAN and on the same k-points, another state, with opposed spins and no net moment, has a gap that is 0.06 eV wider.", "The band gap is direct, at the zone-boundary point k = (0, 1, 0). Both edges of the gap belong to the minority spin. Here k is in the reciprocal axes of the conventional cell.", "Without a U, the gap in r²SCAN of a compound with moments on an open d shell can be several times too narrow."]}, "run_times": {"relaxation_and_ground_state": ["The learned potential PET-MAD, first guess at the structure, which DFT may not use (11 atoms): 10 s on 4 vCPUs (AMD EPYC).", "r²SCAN single point, 5 runs (11 atoms): from 7 s (144 k-points, light settings) to 12 s (144 k-points, spin-polarised, light settings) on 4 vCPUs (AMD EPYC), summing to 47 s.", "r²SCAN single point, 9 runs (spin-polarised): from 7 s (22 atoms, 72 k-points, light settings) to 1.8 min (22 atoms, 144 k-points) on 16 vCPUs, summing to 3.8 min.", "r²SCAN relaxation (11 atoms, 144 k-points, spin-polarised, 7 steps): 25 s on 16 vCPUs (Intel Xeon).", "r²SCAN single point with band energies, 2 runs (11 atoms, 288 k-points, spin-polarised): 25 s (bands at 229 k-points) and 50 s (bands at 5 k-points) on 16 vCPUs (Intel Xeon).", "Together these used 92 vCPU-minutes."]}}